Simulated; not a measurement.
{"series": "Substitutes for C, and its vacancy, at the Frank partial of vacancy type (C core) in 4H-SiC", "what_changes": "the defect", "about": "These values are gathered from the members' own records, and the series may have further members that aren't given here. A pair of members is compared in the methods that have both. The methods disagree on it if two put it in opposite orders, each by more than any stated margin, and it's otherwise too close to tell if one is within that margin. Signs are counted likewise. A percentage is null where the mean size is within the margin. Agreement between methods doesn't show that they're right.", "quantities": [{"quantity": "the binding energy at the best place found, with the Fermi level at mid-gap unless a note says otherwise, in eV (positive for attraction)", "methods_and_checks": ["Plane-wave PAW DFT, on periodic arrays of dislocations 1 to 4 nm apart. r²SCAN relaxed the structures, and the other methods are single points. This kind of calculation missed its small check against measurements. In Si, r²SCAN binds neutral O 44% and neutral B 90% more strongly than measured, and neutral Au 53% more weakly, though measurements average over sites. A weaker check of sites, mostly against images of nitride alloys, passed with 9 of 10: in eight cases in GaN, AlN and diamond (four from one experiment) r²SCAN puts the solute on the observed side of the core, as its size alone would, and in GaN it picks the dislocation that gathers more Al, but not the one that gathers more Mg. Binding energies in other hosts, and the charge levels, are unchecked."], "members": [{"member": "vacancy", "note": "Its charge is 0 at the core and +2 in the perfect crystal. Its record lists doubts.", "r²SCAN": 4.66, "HSE06": 4.37, "dielectric-dependent r²SCAN hybrid": 4.68}, {"member": "B", "note": "Its charge is 0 at the core and −1 in the perfect crystal. Its record lists doubts.", "r²SCAN": 2.25, "HSE06": 2.24, "dielectric-dependent r²SCAN hybrid": 2.3}, {"member": "N", "note": "Its charge is +1 at the core and +1 in the perfect crystal. Its record lists doubts.", "r²SCAN": 0.82, "HSE06": 0.83, "dielectric-dependent r²SCAN hybrid": 0.85}, {"member": "O", "note": "Its charge is 0 at the core and +2 in the perfect crystal. Its record lists doubts.", "r²SCAN": 2.56, "HSE06": 2.29, "dielectric-dependent r²SCAN hybrid": 2.56}, {"member": "F", "note": "Its charge is +1 at the core and +1 in the perfect crystal. Its record lists doubts.", "r²SCAN": 4.08, "HSE06": 4.05, "dielectric-dependent r²SCAN hybrid": 4.3}, {"member": "Si", "r²SCAN": 4.33, "HSE06": 4.21, "dielectric-dependent r²SCAN hybrid": 4.41}, {"member": "P", "note": "Its charge is 0 at the core and +1 in the perfect crystal. Its record lists doubts.", "r²SCAN": 2.74, "HSE06": 2.69, "dielectric-dependent r²SCAN hybrid": 2.95}, {"member": "S", "note": "Its charge is 0 at the core and +2 in the perfect crystal. Its record lists doubts.", "r²SCAN": 3.03, "HSE06": 2.68, "dielectric-dependent r²SCAN hybrid": 2.97}, {"member": "Cl", "note": "Its charge is +1 at the core and +3 in the perfect crystal. Its record lists doubts.", "r²SCAN": 4.41, "HSE06": 4.06, "dielectric-dependent r²SCAN hybrid": 4.39}], "agreement": {"margin": 0.03, "all methods": {"on_each_member's_sign": {"agree": 9, "disagree": 0}, "on_each_pair's_order": {"agree": 33, "disagree": 1, "too_close_to_tell": 2}}, "HSE06 against r²SCAN": {"on_each_member's_sign": {"agree": 9, "disagree": 0}, "on_each_pair's_order": {"agree": 33, "disagree": 1, "too_close_to_tell": 2}, "mean_difference": -0.162, "mean_absolute_difference_as_percent_of_the_mean_size": 5.1, "mean_absolute_difference_in_changes_between_members_as_percent_of_their_mean_size": 12.0}, "dielectric-dependent r²SCAN hybrid against r²SCAN": {"on_each_member's_sign": {"agree": 9, "disagree": 0}, "on_each_pair's_order": {"agree": 34, "disagree": 0, "too_close_to_tell": 2}, "mean_difference": 0.0589, "mean_absolute_difference_as_percent_of_the_mean_size": 2.4, "mean_absolute_difference_in_changes_between_members_as_percent_of_their_mean_size": 7.5}}}]}